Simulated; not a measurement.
{"formula": "NaCa2GaCl6", "space_group": "R3", "property": "effective masses", "method": {"name": "r²SCAN+rVV10 without spin–orbit coupling or phonons, as the bare bands' conductivity masses, averaged over each edge's carriers at 300 K", "program": "The DFT code and BoltzTraP2 26.3.1", "known_error": "We have no test on bands as narrow as its holes', whose masses depend strongly on the functional, and whose real carriers often hop as small polarons, while in our tests the electrons' masses of 12 semiconductors were 8% off HSE06's."}, "notes": ["A carrier's mass is the harmonic mean over directions.", "The distance to the next band is the least at one k-point, among the states within 0.1 eV of the edge.", "Coordinates of k are in the reciprocal axes of the conventional cell.", "The remaining notes are on the crystal's structure and ground state.", "The gap of a halide in r²SCAN+rVV10 is typically 25 to 35% too narrow, by our tests."], "structure": {"cell": {"a": 7.111, "c": 18.485}, "sites": [["Na", "3a", 0, 0, 0], ["Ca", "3a", 0, 0, 0.2034], ["Ca", "3a", 0, 0, 0.6977], ["Ga", "3a", 0, 0, 0.4891], ["Cl", "9b", 0.0347, 0.3496, 0.2745], ["Cl", "9b", 0.0665, 0.7142, 0.7736]], "relaxed_in": "r²SCAN+rVV10", "starting_structure": "a calculated one from the Alexandria database"}, "values": {"electron_mass_mₑ": 1.1, "electron_masses_by_direction_mₑ": {"in the ab plane": 1.2, "along c": 0.94}, "electron_density_of_states_mass_mₑ": 1.1, "effective_density_of_conduction_states_at_300_K_per_cm3": 2.8e+19, "conduction_bottom_at": "zone-boundary point k = (0, 0, 1.5)", "distance_to_the_next_conduction_band_eV": 1.08, "hole_mass_mₑ": 5.3, "hole_masses_by_direction_mₑ": {"in the ab plane": 7.8, "along c": 3.2}, "hole_density_of_states_mass_mₑ": 7.3, "effective_density_of_valence_states_at_300_K_per_cm3": 5e+20, "valence_top_at": "zone-boundary point k = (0, 0, 1.5)", "distance_to_the_next_valence_band_eV": 1.42}, "ground_state": {"method": "r²SCAN+rVV10", "program": "dft", "energy_above_hull_meV_per_atom": 76, "magnetic_order": "none"}, "run_times": {"this_property": ["r²SCAN+rVV10 single point with band energies, 2 runs (10 atoms, 50 k-points): 8 s (bands at 1 k-point) and 21 s (bands at 40 k-points) on 4 vCPUs (Intel Xeon).", "r²SCAN+rVV10 single point with band energies, 4 runs (10 atoms, 50 k-points): from 20 s (bands at 83 k-points) to 35 s (bands at 320 k-points) on 16 vCPUs (Intel Xeon), summing to 1.8 min.", "BoltzTraP2, band interpolation and Boltzmann transport (10 atoms, 2 bands, 294 irreducible k-points): 3 s on 4 vCPUs (AMD EPYC).", "Together these used 30 vCPU-minutes."]}}